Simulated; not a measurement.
{"formula": "SrTiO3", "space_group": "P4mm", "property": "point defect", "of": {"defect": "Li on Sr's site"}, "method": {"name": "r²SCAN supercell at one k-point, searched from several starting structures in PBEsol, corrected for its size, and set against HSE06's band edges", "program": "VASP 6.6.1, with our DFT code for the band edges and the permittivity, and pydefect 0.10.1 for the correction", "known_error": "Twenty-four acceptors' levels were 0.26 eV from measured ones on average, and mostly too deep; formation energies were 0.5 eV off for Schottky and Frenkel pairs, nearly all in halides, and a like calculation of neutral oxygen vacancies was 0.8 eV off."}, "notes": ["The remaining notes are on the crystal's structure and ground state.", "The gap in r²SCAN is typically 20 to 30% too narrow, by our tests."], "caution": "Some of these results are doubtful; see the notes after them.", "structure": {"cell": {"a": 3.904, "c": 3.922}, "sites": [["Sr", "1a", 0, 0, 0], ["Ti", "1b", 0.5, 0.5, 0.4965], ["O", "1b", 0.5, 0.5, 0.0161], ["O", "2c", 0.5, 0, 0.516]], "relaxed_in": "r²SCAN", "starting_structure": "a calculated one from the Open Quantum Materials Database"}, "values": {"host_band_gap_eV": 3.36, "stable_charges": [1, -1], "transition_levels": [{"charges": "+1/-1", "above_valence_band_eV": 0.41, "below_conduction_band_eV": 2.95}], "formation_energy_with_fermi_level_at_valence_band_top_eV": {"+1": 1.84, "-1": 2.66}, "formation_energy_with_fermi_level_in_mid_gap_eV": 0.98, "growth_for_these_energies": {"favours_the_defect": "most", "chemical_potentials_from_elements_at_0_K_eV": {"Li": -3.04, "Sr": -6.13}, "in_equilibrium_with": ["O₂ gas at 1000 K and 1 bar", "solid Li₂TiO₃ from the Materials Project", "solid Li₂SrTi₆O₁₄"]}}, "ground_state": {"method": "r²SCAN", "program": "our DFT code", "energy_above_hull_meV_per_atom": 0, "magnetic_order": "none"}, "notes_on_the_results": {"notes": ["By its imaginary polar vibration the perfect crystal would distort at 0 K, and these numbers are for the undistorted form.", "Charges from +1 to −1 were calculated, in a supercell of 60 atoms whose images lie 9.6 Å apart. There, at one mean-value k-point, away from Γ, VASP relaxed nine defect structures with PBEsol, and then, with r²SCAN, the best at each charge that the defect held. A relaxation stops, often at its first step in the second functional, once it is predicted to gain under 4 meV more in the first or 8 meV in the second, and that gain is counted. One that runs out of steps may have up to 50 meV left. The size correction (after Kumagai and Oba) uses a static permittivity taken as 109 to over 200 by axis. In our DFT code's perturbation theory with r²SCAN a polar vibration is imaginary, at 51i cm⁻¹, so the crystal has no static permittivity of its own, and that vibration is taken as real and very soft.", "Aligned by the mean electrostatic potential, HSE06's valence-band top lies 0.70 eV below r²SCAN's, and its conduction-band bottom 0.41 eV above r²SCAN's, whose gap is 2.25 eV with the supercell's settings. Unless it is said below, a deep level stays put while those edges move, so its depth changes by that edge's shift.", "The level (+1/−1) takes more than one electron at once (negative U), and there the charge 0 lies 0.24 eV higher with its hole self-trapped (and its self-interaction taken out).", "At a charge of −1, it has 6 O at 2.04 to 2.87 Å, where Sr had 12 O at 2.72 to 2.81 Å (of which 6 O are now 3.02 to 3.61 Å away), and lies 0.9 Å off the site. At a charge of +1, it has 8 O at 2.03 to 2.96 Å, where Sr had 12 O at 2.72 to 2.81 Å (of which 4 O are now 3.03 to 3.38 Å away), and lies 0.6 Å off the site, and one O atom has moved 1.4 Å towards the defect's site, and two O have formed a bond of 1.50 Å.", "The following capture's numbers are only for information, and aren't settled, since one of its two states is never stable. At a charge of 0 the defect can capture an electron from the conduction-band bottom, which frees 3.19 eV. The atoms then move, by 1.8 amu^½ Å in mass-weighted distance, and give 0.85 eV to phonons, so the emission peaks at 2.34 eV. Of that relaxation, 0.35 eV is the correction for the cell's size, mostly for the ions' polarisation beyond it. The motion and its forces are only those within the cell. By the forces that set off that motion, the phonons' mean energy is 63 meV, and so the Huang–Rhys factor is 14. That makes the band 0.54 eV wide at half its height in the cold, and 0.59 eV at 300 K. The two states' parabolas cross 1.6 eV up, which is the classical barrier to capture without light. Any error in HSE06's gap passes into these energies. This capture is at the level (0/−1), 0.17 eV above the valence-band top and 3.19 eV below the conduction-band bottom. That isn't among the levels above, since the state at a charge of 0 misses being stable by 0.24 eV where it comes nearest. In that state the hole traps itself. 54% of its orbital is on one O, with 24% in all on three more O nearby. The first O's 2 bonds to Ti, of 1.89 to 1.99 Å, lengthen by between 0.05 and 0.15 Å, and its 3 bonds to Sr, of 2.70 to 2.82 Å, change by between −0.05 and +0.06 Å.", "With the Fermi level at the valence-band top, the formation energy is 2.49 eV at a charge of 0. By these runs that charge is never stable.", "O₂ is taken as no richer than at 1000 K and 1 bar, and all else is at 0 K. With the Fermi level less than 0.70 eV below the conduction-band bottom its energy is below zero, so it would form until it had pushed the Fermi level back.", "The level (+1/−1) lies inside r²SCAN's own valence band, and would leave the gap if it moved with that edge to HSE06's. This Li has no valence electron left to give once the defect's charge is −1, so at +1 the further holes are on the host's atoms. Only the nearest neighbours are listed, so longer bonds may be left out. In such a compound of Ti, HSE06's gap may be too wide as well as too narrow, and the levels' depths err with it. The edges' error also passes into the formation energies of charged states, and of those with a shallow or localised carrier."]}, "run_times": {"this_property": ["Our DFT code, r²SCAN single point, 2 runs (5 atoms): 5 s (128 k-points) and 13 s (588 k-points) on 4 vCPUs.", "Our DFT code, HSE06 single point with band energies (5 atoms, 128 k-points, bands at 2 k-points): 11 s on 16 vCPUs (AMD EPYC).", "Our DFT code, r²SCAN single point with band energies (5 atoms, 384 k-points, bands at 4 k-points): 6 s on 4 vCPUs (AMD EPYC).", "Our DFT code, r²SCAN DFPT Γ-point phonons, permittivity and Born charges with their ground state (5 atoms, 250 k-points, further k-points of its own for the field's response): 21 s on 4 vCPUs (AMD EPYC).", "pydefect, finite-size charge corrections, 17 runs: 2 to 4 s each on 4 vCPUs (AMD EPYC), summing to 49 s.", "Its runs, timed or not, include those on the perfect crystal, and any on an element, but not those behind its hull of competing phases."]}}